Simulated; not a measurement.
{"formula": "Ca2Au6Ge3", "space_group": "P-62m", "property": "phonon-limited electrical resistivity", "method": {"name": "An attempt at harmonic phonons and their coupling to the electrons by linear response in r²SCAN, without spin–orbit coupling, and then at the Boltzmann equation, whose result our own script scales to the converged plasma energy", "program": "dft", "known_error": "In our tests, several metals that have been made had an imaginary phonon in PBEsol, and of the 48 that didn't, three had one in r²SCAN."}, "notes": ["The DFT code relaxed the crystal again in r²SCAN, where its volume is the same. Linear response gave its harmonic phonons and their coupling to the electrons, on a mesh that stands for a supercell 15 Å wide. The electrons' smearing of 0.4 eV, with which the phonons were calculated, can hide a weak charge-density wave. For the sums over the Fermi surface, the phonons and their coupling were interpolated onto a much denser mesh.", "Spin–orbit coupling is left out, which may matter with Au."], "caution": "Some of these results are doubtful; see the notes after them.", "values": {"resistivity_300K_microohm_cm": null}, "structure": {"cell": {"a": 7.697, "c": 4.44}, "sites": [["Ca", "2c", "1/3", "2/3", 0], ["Au", "3f", 0.2122, 0, 0], ["Au", "3g", 0.6867, 0, 0.5], ["Ge", "3g", 0.3643, 0, 0.5]], "relaxed_in": "r²SCAN", "starting_structure": "a calculated one from the Alexandria database"}, "ground_state": {"method": "r²SCAN", "program": "dft", "energy_above_hull_meV_per_atom": 26, "magnetic_order": "none"}, "notes_on_the_results": {"notes": ["No value is given. Its phonons are real at the calculated wavevectors but come out imaginary between them, as they do in a crystal that is nearly unstable, or on a mesh that is too coarse. There were 2 runs, in which the phonons' mesh, the k-points and the Fermi surface's mesh stood for supercells of the following widths. At 13, 27 and 80 Å, some phonons came out imaginary between the calculated wavevectors, and λ was 0.96. At 15, 31 and 92 Å, some phonons came out imaginary between the calculated wavevectors, and λ was 0.97. No larger mesh was tried, by our limits on a calculation's memory and time.", "The run's numbers follow all the same. They may be far off.", "By the Boltzmann equation, phonons give a perfect crystal 71.4 μΩ cm at 300 K, as the inverse of its mean conductivity. It is 126 in the plane of a and b, and 38.2 along c.", "Carriers, in r²SCAN: a plasma energy of 3.90 eV, 0.40 states per eV per atom at the Fermi level, and a root mean square speed of 0.55 × 10⁶ m/s. The plasma energy is a root mean square over directions. It is 2.94 in the plane of a and b, and 5.33 along c.", "Scattering: λ = 0.97, and λ_tr = 0.98 with each collision counted by how much it turns the current. Half of λ_tr comes from phonons under 5.0 meV. The lifetime, by Drude's formula, is 4.50 fs.", "In μΩ cm, the resistivity is 1207 λ_tr over the square of the plasma energy in eV, times 0.99 for how fully 300 K excites the phonons, and times 0.94 for the rest: the current favours the states that scatter least, and the bands change within kT of the Fermi level. With only the temperature and the phonons' excitation changed, as in Ziman's formula, it rises by 0.341% per K at 300 K, and falls to 16.2 μΩ cm at 77 K, where that formula errs high. Half of the resistivity at 77 K comes from phonons under 4.7 meV.", "The mean free path, weighted by the current, is 3.32 nm. A square wire 8 nm wide along c, the best of three directions at right angles, would have 44.7 μΩ cm, if its walls scatter every electron diffusely. Wires in other directions may differ: in our two tests on cubic metals, they gave up to 7% more in NiAl, and about twice as much in ReO₃.", "By Drude's formula, the resistivity is scaled from the plasma energy on the Fermi surface's mesh to the converged one. The mean free path isn't scaled, and its change with the mesh isn't given. With an eighth of the points on the mesh for the Fermi surface, the resistivity comes out within 1%, and the wire's differs by under 1%. The full mesh's density of states is within 3% of the converged one. These numbers are from the run at 15, 31 and 92 Å. The usual correction of the interpolated phonons, from a finer mesh of k-points, couldn't be had, so they are interpolated plainly, which can put λ a fifth or more off."]}, "run_times": {"this_property": ["r²SCAN single point, 2 runs (11 atoms): 15 s (45 k-points) and 63 s (539 k-points) on 4 vCPUs (Intel Xeon).", "r²SCAN relaxation (11 atoms, 225 k-points, 4 steps): 10 s on 16 vCPUs (Intel Xeon).", "r²SCAN DFPT electron–phonon coupling with its ground state, Boltzmann resistivity and Eliashberg equations, 2 runs (11 atoms): 5.2 min (96 k-points, 12-point q-mesh, 2,592-point fine k- and q-mesh) and 6.8 min (128 k-points, 16-point q-mesh, 3,456-point fine k- and q-mesh) on 60 vCPUs (AMD EPYC).", "Together these used 12 vCPU-hours."]}}